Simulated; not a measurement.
{"formula": "RbMnZnH6", "space_group": "P-6m2", "property": "refractive index and optical absorption", "method": {"name": "r²SCAN by independent particles, moved to HSE06's gap, without excitons, local fields, phonons or spin–orbit coupling", "program": "dft", "known_error": "We have no test on magnets, and in our tests on 54 other crystals with direct gaps over 1.2 eV, it missed the refractive index measured below the gap by 3% on average."}, "notes": ["HSE06 can hold up moments and open a false gap in a compound that is really a metal, as many with one d electron or a mixed valence are.", "The onsets share the error of HSE06's gap. In our tests on 44 magnetic insulators of 3d metals, HSE06 missed the measured gap, mostly an edge of absorption, by 0.7 eV on average, and was usually too wide.", "The remaining notes are on the crystal's structure and ground state.", "r²SCAN can choose the wrong magnetic order, or give one to a crystal that really has none."], "caution": "Some of these results are doubtful; see the notes after them.", "values": {"refractive_index_at_long_wavelengths": 2.09, "electronic_permittivity": 4.36, "refractive_index_at_589_nm": 3.23, "refractive_index_at_589_nm_by_polarisation": {"across c": 3.73, "along c": 1.86}, "birefringence_at_long_wavelengths": 0.409, "birefringence_at_589_nm": 1.873, "abbe_number": null, "onset_of_direct_absorption_at_1_per_μm_eV": 2.12, "onset_above_band_gap_eV": 0.0, "onset_of_direct_absorption_at_10_per_μm_eV": 2.13, "direct_absorption_at_589_nm_per_μm": 0, "efficiency_of_an_ideal_solar_cell_0.5_μm_thick_by_direct_absorption_percent": 20.2}, "structure": {"cell": {"a": 4.587, "c": 5.713}, "sites": [["Rb", "1a", 0, 0, 0], ["Mn", "1d", "1/3", "2/3", 0.5], ["Zn", "1f", "2/3", "1/3", 0.5], ["H", "6n", 0.4819, 0.5181, 0.3059]], "relaxed_in": "r²SCAN", "starting_structure": "a calculated one from the Alexandria database"}, "ground_state": {"method": "r²SCAN", "program": "dft", "energy_above_hull_meV_per_atom": 57, "magnetic_order": "antiferromagnetic"}, "notes_on_the_results": {"notes": ["Every transition is moved up by 1.64 eV, which makes the least direct gap 2.12 eV, as in HSE06. That is also its band gap.", "The transition across r²SCAN's least direct gap is weak: its Kane energy 2|p|²/m is 0.34 eV, as a mean over polarisations (0.51 across c and 0.00 along c). That is summed over the 2 transitions within about 0.03 eV of the lowest. No transition at that point up to 3.0 eV higher has a mean Kane energy of 1 eV. But absorption is strong just above that gap, so the transition across the least direct gap doesn't describe the edge.", "Some polarisation reaches 1 per μm at 2.12 eV, and at 3.94 eV all of them do, a spread of 1.82 eV. By axis, it is first reached at 2.12 eV across c and 3.94 eV along c.", "Up to 9 eV, the mean ε₂, smoothed by 0.1 eV, has 6 peaks, of which the lowest in energy and the most prominent are 4.7 at 2.3 eV, 4.6 at 5.9 eV, 5.9 at 6.9 eV and 4.4 at 8.4 eV.", "The mean index doesn't rise from 656 nm to 486, where it is 2.46 and 1.95, so it has no Abbe number.", "Sunlight (AM1.5G) offers 12.1 mA/cm² above the band gap of 2.12 eV, of which a film 500 nm thick on a mirror, with no reflection at its front, absorbs 12.1. With only the radiative loss of a perfect absorber with that gap, a film's efficiency would be 20.2%. That is as uncertain as the absorption near the edge.", "The shift exceeds the gap that it corrects, so the strength of the absorption near the edge is uncertain. Where that absorption is strong, the index is uncertain too, even at long wavelengths. In a magnet one shift for all transitions is crude, and those within an ion's own shell, which colour many such crystals, are missing.", "The remaining notes are on the crystal's structure and ground state.", "Without a U, the gap in r²SCAN of a compound with moments on an open d shell can be several times too narrow."]}, "run_times": {"this_property": ["HSE06 single point with band energies (18 atoms, 50 k-points, bands at 5 k-points, spin-polarised): 71 s on 16 vCPUs (Intel Xeon).", "r²SCAN single point with independent-particle optics (18 atoms, 256 k-points, 101 bands, k·p interpolation between the k-points, spin-polarised): 1.9 min on 4 vCPUs (Intel Xeon).", "r²SCAN single point with independent-particle optics (18 atoms, 256 k-points, 1 k-point for the optics, 31 empty bands, spin-polarised): 23 s on 16 vCPUs (Intel Xeon).", "Together these used 33 vCPU-minutes."]}}